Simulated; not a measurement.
{"material": "ZrO2 with Ti on 12.5% of the cation sites, as a (111) film at +2% biaxial strain", "wanted": "its permittivity, stiffness and piezoelectric constants", "series": ["ZrO2 with n Ti on cation sites, in a cell of 32 formula units, as a (111) film at +2% strain: the number n changes", "Fluorite oxides with 4 Ti on cation sites, in a cell of 32 formula units, as a (111) film at +2% strain: the host changes", "ZrO2 with 4 X on cation sites, in a cell of 32 formula units, as a (111) film at +2% strain: the element X changes", "ZrO2 with 4 Ti on cation sites, in a cell of 32 formula units, as a (111) film: the strain changes"], "method": "Plane-wave PAW DFT in our DFT code, at 0 K, in a neutral periodic cell of 32 formula units, Zr28Ti4O64, with a smooth cutoff centred at 570 eV (510 in HSE06). Structures were searched with the learned potential PET-MAD, and relaxed on the forces of r²SCAN+rVV10. The cations are in one fixed quasi-random arrangement. The search for the tetragonal phase leans against forms in which Hf and Zr lose their eighth bond, so such a form can lie lower. The film is a bulk cell with no surfaces, whose plane is held at this strain from the same composition's stress-free polar phase (positive is tensile). It can stretch and shear out of that plane. The other phases are clamped to that plane, each in the lowest of the orientations that fit it best. One that wasn't found may last in an orientation that fits less well. Values in r²SCAN, PBEsol and LDA are each relaxed again in that functional, on its own lattice. Gaps are between the last filled and the first empty level on four k-points that include Γ, after a search for lower electronic states, and HSE06's are on the r²SCAN+rVV10 structures. Optical permittivities and Born charges are by perturbation theory, on k-points that our DFT code refines. The ions' harmonic response, the stiffness and the Berry phases are by finite differences on the k-point (¼, ¼, ¼).", "definitions": "Permittivities are relative and at fixed strain, stiffnesses are at fixed field, and piezoelectric constants are the proper ones. All are those of one domain, with no part from moving walls, hopping defects or a change of phase. Axes 1, 2 and 3 are x, y and z, which lie along or near each cell's a, b and c. In the polar phase a is the long axis, and c points along the polarisation as counted from the fluorite structure. The tetragonal phase has a cell like the fluorite's, and its fourfold axis is that of its largest shift, which is usually a. d33f is along the normal of the film, with the plane across it clamped. A mean is a third of the trace. Stiffnesses are the slopes of the stress in the strained state, and C13 is that of σ3. The effective polar frequency is that at which one vibration with all the Born charges' strength would give the ions' part of the permittivity. The shifts are means along axis 3, for a field or a strain along it, and linearity is tested only there. Coordinations are Hoppe's effective ones.", "known_errors": ["Mean errors of r²SCAN+rVV10 against measurements at room temperature, with marks that were set beforehand: monoclinic and polar fluorites' static permittivity, 17% on 4 values (mark 25%); bulk yttria-stabilised zirconia's static permittivity, 21% on 4 values (mark 20%) and 44% on 1 change with doping, which misses; doped tetragonal and cubic films' static permittivity, 41% on 6 values (mark 25%), which misses; yttria-stabilised zirconia's optical permittivity, 9% on 1 value (mark 10%).", "For HfO2 and its alloys alone, the sizes were off by these amounts: static permittivity −31 to +145% (8 values).", "For ZrO2 and its alloys alone, the sizes were off by these amounts: static permittivity −11 to +27% (6 values); optical permittivity +9% (1 value).", "Laboratories differ by up to about half on these permittivities. Stiffnesses, piezoelectric constants, strained films and uncompensated vacancies weren't checked against measurements.", "Against denser k-meshes, in one or two doped cells, the semilocal permittivities, stiffnesses and e33 moved by 0.2% at most, and the shears' e by under 2%, but the one k-point splits tetragonal HfO2's two equal principal values by up to 6%.", "In 16 polar cells VASP, along our DFT code's patterns of shifts, differed on average by 2.9% in the ions' part of ε33, 3.7% in e33 and 0.6% in C33.", "In 3 doped hafnias, the standard deviation between two or three quasi-random arrangements was 0 to 2% in the monoclinic phase's mean static permittivity, 1 to 5% in the polar one's, 18 to 39% in the tetragonal one's and 7 to 43% in e33.", "In 5 doped zirconias, the standard deviation between two or three quasi-random arrangements was 0 to 1% in the monoclinic phase's mean static permittivity, 1 to 10% in the polar one's, 2 to 7% in the tetragonal one's and 3 to 32% in e33."], "doubts": ["Some of these results are doubtful; see the notes after them."], "phases": {"polar orthorhombic (Pca2₁)": {"mean_static_permittivity": {"r²SCAN+rVV10": 35.3, "r²SCAN": 36.8, "PBEsol": 37.9, "LDA": 35.7}, "static_permittivity_normal_to_the_film": {"r²SCAN+rVV10": 37.7, "r²SCAN": 40.5, "PBEsol": 40.3, "LDA": 33.7}, "static_permittivity_11_22_33": {"r²SCAN+rVV10": [23.0, 37.7, 45.2], "r²SCAN": [22.7, 40.1, 47.6], "PBEsol": [25.3, 40.8, 47.7], "LDA": [26.2, 38.8, 42.1]}, "mean_optical_permittivity": {"r²SCAN+rVV10": 5.18, "r²SCAN": 5.14, "PBEsol": 5.68, "LDA": 5.72}, "e33_C_per_m2": {"r²SCAN+rVV10": -2.94, "r²SCAN": -2.8, "PBEsol": -3.12, "LDA": -3.1}, "e31_C_per_m2": {"r²SCAN+rVV10": -4.2, "r²SCAN": -4.25, "PBEsol": -4.45, "LDA": -4.68}, "e32_C_per_m2": {"r²SCAN+rVV10": -3.24, "r²SCAN": -2.94, "PBEsol": -3.53, "LDA": -3.59}, "e15_C_per_m2": {"r²SCAN+rVV10": -0.5, "r²SCAN": -0.45, "PBEsol": -0.56, "LDA": -0.75}, "e24_C_per_m2": {"r²SCAN+rVV10": 0.76, "r²SCAN": 0.77, "PBEsol": 0.75, "LDA": 0.76}, "d33f_pm_per_V": {"r²SCAN+rVV10": -2.25, "r²SCAN": -2.07, "PBEsol": -1.92, "LDA": -1.72}, "C11_C22_C33_GPa": {"r²SCAN+rVV10": [208, 350, 351], "r²SCAN": [178, 349, 343], "PBEsol": [199, 327, 332], "LDA": [204, 338, 342]}, "C23_C13_C12_GPa": {"r²SCAN+rVV10": [107, 43, 72], "r²SCAN": [110, 33, 67], "PBEsol": [97, 41, 64], "LDA": [92, 37, 59]}, "C44_C55_C66_GPa": {"r²SCAN+rVV10": [73, 28, 82], "r²SCAN": [70, 8, 69], "PBEsol": [68, 23, 80], "LDA": [72, 46, 98]}, "gap_eV": {"r²SCAN+rVV10": 3.5, "r²SCAN": 3.57, "PBEsol": 3.07, "LDA": 2.93, "HSE06": 4.77}, "lattice_constants_A": {"r²SCAN+rVV10": [5.336, 5.049, 5.083], "r²SCAN": [5.365, 5.063, 5.095], "PBEsol": [5.316, 5.038, 5.069], "LDA": [5.254, 4.999, 5.03]}, "what_explains_them_in_r²SCAN+rVV10": {"angles_deg": [91.6, 91.1, 91.1], "volume_per_cation_site_A3": 34.2, "density_g_per_cm3": 5.719, "by_element": {"Ti": {"coordination": 5.4, "bond_A": 1.966, "bader_charge_e": 2.36, "mean_born_charge_e": 5.43, "shift_against_O_pm_per_MV_per_cm": 1.85, "shift_against_O_pm_per_percent_of_strain": -1.97}, "Zr": {"coordination": 6.3, "bond_A": 2.135, "bader_charge_e": 2.69, "mean_born_charge_e": 5.43, "shift_against_O_pm_per_MV_per_cm": 1.7, "shift_against_O_pm_per_percent_of_strain": -1.79}, "O": {"coordination": 3.1, "bond_A": 2.109, "bader_charge_e": -1.32, "mean_born_charge_e": -2.71}}, "mean_stress_in_the_plane_GPa": 3.5, "anions'_mean_polar_shift_A": 0.195, "effective_polar_frequency_per_cm": 257, "ions'_part_of_the_permittivity_33": {"linear": 40.0, "between fields of ±1 MV/cm": 40.7}, "with_the_ions_clamped": {"e33_C_per_m2": 0.55, "C33_GPa": 425}, "ions'_part_of_e33_C_per_m2": {"linear": -3.5, "between strains of ±0.5%": -3.51}}}, "tetragonal (P4₂/nmc)": {"orientation": "It has its fourfold axis at about 55° to the film's normal.", "mean_static_permittivity": {"r²SCAN+rVV10": 69.2, "r²SCAN": 45.1, "PBEsol": 50.3, "LDA": 43.1}, "static_permittivity_normal_to_the_film": {"r²SCAN+rVV10": 34.2, "r²SCAN": 34.2, "PBEsol": 35.6, "LDA": 38.3}, "static_permittivity's_principal_values": {"r²SCAN+rVV10": [18.8, 43.0, 145.8], "r²SCAN": [18.7, 41.3, 75.2], "PBEsol": [20.2, 45.0, 85.7], "LDA": [20.3, 50.3, 58.8]}, "mean_optical_permittivity": {"r²SCAN+rVV10": 5.16, "r²SCAN": 5.11, "PBEsol": 5.64, "LDA": 5.67}, "gap_eV": {"r²SCAN+rVV10": 3.57, "r²SCAN": 3.52, "PBEsol": 3.15, "LDA": 3.04, "HSE06": 4.84}, "lattice_constants_A": {"r²SCAN+rVV10": [5.283, 5.064, 5.085], "r²SCAN": [5.314, 5.072, 5.103], "PBEsol": [5.256, 5.056, 5.075], "LDA": [5.181, 5.013, 5.046]}, "share_of_Hf_and_Zr_with_eight_bonds_of_those_that_vacancies_allow": {"r²SCAN+rVV10": 0.54, "r²SCAN": 0.21, "PBEsol": 0.5, "LDA": 0.57}, "what_explains_them_in_r²SCAN+rVV10": {"angles_deg": [91.4, 91.7, 91.5], "volume_per_cation_site_A3": 33.97, "density_g_per_cm3": 5.759, "by_element": {"Ti": {"coordination": 4.9, "bond_A": 1.928, "bader_charge_e": 2.35, "mean_born_charge_e": 5.28, "shift_against_O_pm_per_MV_per_cm": 3.91}, "Zr": {"coordination": 6.2, "bond_A": 2.132, "bader_charge_e": 2.69, "mean_born_charge_e": 5.43, "shift_against_O_pm_per_MV_per_cm": 3.59}, "O": {"coordination": 3.0, "bond_A": 2.098, "bader_charge_e": -1.32, "mean_born_charge_e": -2.7}}, "mean_stress_in_the_plane_GPa": 1.8, "anions'_mean_tetragonal_shift_along_a_b_c_A": [0.36, 0.0, 0.02], "effective_polar_frequency_per_cm": 176, "ions'_part_of_the_permittivity_33": {"linear": 94.6, "between fields of ±1 MV/cm": 80.8}}}, "monoclinic (P2₁/c)": {"orientation": "It has its long axis (when stress-free) at about 55° to the film's normal, its twofold axis at about 55° to the film's normal and the normal within its obtuse angle.", "mean_static_permittivity": {"r²SCAN+rVV10": 24.7, "r²SCAN": 25.2, "PBEsol": 25.4, "LDA": 23.6}, "static_permittivity_normal_to_the_film": {"r²SCAN+rVV10": 26.4, "r²SCAN": 26.9, "PBEsol": 26.8, "LDA": 24.7}, "static_permittivity's_principal_values": {"r²SCAN+rVV10": [19.2, 27.1, 27.7], "r²SCAN": [19.0, 27.6, 29.1], "PBEsol": [19.5, 28.1, 28.6], "LDA": [18.8, 25.9, 26.1]}, "mean_optical_permittivity": {"r²SCAN+rVV10": 5.28, "r²SCAN": 5.23, "PBEsol": 5.75, "LDA": 5.75}, "gap_eV": {"r²SCAN+rVV10": 3.52, "r²SCAN": 3.5, "PBEsol": 3.13, "LDA": 3.15, "HSE06": 4.76}, "lattice_constants_A": {"r²SCAN+rVV10": [5.115, 5.3, 4.936], "r²SCAN": [5.147, 5.31, 4.951], "PBEsol": [5.1, 5.294, 4.92], "LDA": [5.044, 5.258, 4.881]}, "what_explains_them_in_r²SCAN+rVV10": {"angles_deg": [90.3, 95.5, 90.8], "volume_per_cation_site_A3": 33.3, "density_g_per_cm3": 5.874, "by_element": {"Ti": {"coordination": 6.1, "bond_A": 2.025, "bader_charge_e": 2.35, "mean_born_charge_e": 5.24, "shift_against_O_pm_per_MV_per_cm": 1.0}, "Zr": {"coordination": 6.7, "bond_A": 2.136, "bader_charge_e": 2.68, "mean_born_charge_e": 5.37, "shift_against_O_pm_per_MV_per_cm": 0.67}, "O": {"coordination": 3.3, "bond_A": 2.116, "bader_charge_e": -1.32, "mean_born_charge_e": -2.68}}, "mean_stress_in_the_plane_GPa": -1.5, "effective_polar_frequency_per_cm": 322, "ions'_part_of_the_permittivity_33": {"linear": 20.9, "between fields of ±1 MV/cm": 20.9}}}}, "changes": {"from": "ZrO2 with Ti on 12.5% of the cation sites, as a (111) film at 0% biaxial strain", "the polar phase's static permittivity normal to the film": {"r²SCAN+rVV10": 8.4, "r²SCAN": 7.3, "PBEsol": 9.9, "LDA": 5.6, "methods_agree_on_the_sign": "yes"}, "the polar phase's e33, in C/m²": {"r²SCAN+rVV10": -0.04, "r²SCAN": -0.15, "PBEsol": -0.56, "LDA": -0.9, "methods_agree_on_the_sign": "yes"}, "the polar phase's d33 with its plane clamped, in pm/V": {"r²SCAN+rVV10": 2.57, "r²SCAN": 4.86, "PBEsol": 2.16, "LDA": 0.62, "methods_agree_on_the_sign": "yes"}, "the tetragonal phase's static permittivity normal to the film, with its fourfold axis at about 55° to the film's normal": {"r²SCAN+rVV10": -14.9, "r²SCAN": -23.6, "PBEsol": -18.7, "LDA": -8.5, "methods_agree_on_the_sign": "yes", "note": "In at least one method the other case's tetragonal cell is far from its pure phase."}}, "r²SCAN+rVV10_structure_of_the_polar_phase": {"cell_A": [[10.669, -0.138, -0.148], [-0.061, 10.096, -0.148], [-0.061, -0.138, 10.165]], "fractional_positions": {"Ti": "0.9708 0.9999 0.9925; 0.7802 0.5022 0.7416; 0.4707 0.4942 0.4870; 0.5306 0.2452 0.2512", "Zr": "0.9824 0.9910 0.5042; 0.0135 0.7635 0.7574; 0.0165 0.7637 0.2484; 0.9848 0.4906 0.9971; 0.9901 0.4954 0.4994; 0.0114 0.2565 0.7479; 0.0089 0.2507 0.2453; 0.7580 0.9915 0.7490; 0.7657 0.9958 0.2471; 0.7347 0.7508 0.9924; 0.7373 0.7537 0.4984; 0.7709 0.5003 0.2492; 0.7336 0.2621 0.0027; 0.7366 0.2648 0.5099; 0.4905 0.9867 0.9942; 0.4884 0.9939 0.5019; 0.5047 0.7354 0.7342; 0.5158 0.7554 0.2477; 0.4814 0.4807 0.0182; 0.5148 0.2624 0.7516; 0.2684 0.9988 0.7550; 0.2700 0.9980 0.2497; 0.2390 0.7564 0.0062; 0.2350 0.7633 0.5071; 0.2672 0.4965 0.7561; 0.2557 0.4935 0.2527; 0.2370 0.2495 0.0030; 0.2355 0.2578 0.5018", "O": "0.8525 0.8620 0.8723; 0.8869 0.8584 0.6248; 0.8580 0.8605 0.3717; 0.8999 0.8701 0.1182; 0.9295 0.5987 0.8297; 0.8207 0.5937 0.5825; 0.9312 0.6031 0.3337; 0.8242 0.5987 0.0800; 0.8502 0.3663 0.8690; 0.8985 0.3650 0.6228; 0.8512 0.3652 0.3750; 0.8897 0.3603 0.1221; 0.9276 0.0959 0.8365; 0.8221 0.1009 0.5872; 0.9280 0.0973 0.3350; 0.8223 0.0992 0.0797; 0.6018 0.8712 0.8670; 0.6368 0.8832 0.6183; 0.6108 0.8968 0.3693; 0.6460 0.8873 0.1171; 0.6835 0.6346 0.8157; 0.5694 0.6379 0.5649; 0.6799 0.6561 0.3252; 0.5755 0.6485 0.0798; 0.5965 0.3737 0.9001; 0.6621 0.3836 0.6582; 0.5867 0.3826 0.3999; 0.6389 0.3863 0.1442; 0.6743 0.1422 0.8417; 0.5776 0.1534 0.5854; 0.6807 0.1615 0.3282; 0.5713 0.1502 0.0944; 0.3523 0.8621 0.8763; 0.3907 0.8668 0.6268; 0.3613 0.8671 0.3758; 0.3994 0.8601 0.1239; 0.4305 0.5946 0.8445; 0.3302 0.6133 0.5979; 0.4297 0.5983 0.3355; 0.3217 0.5934 0.0874; 0.3533 0.3596 0.8830; 0.4011 0.3736 0.6284; 0.3381 0.3862 0.3946; 0.3922 0.3480 0.1453; 0.4314 0.0993 0.8328; 0.3249 0.1009 0.5804; 0.4348 0.1170 0.3313; 0.3191 0.0867 0.0721; 0.0975 0.8964 0.8963; 0.1369 0.8955 0.6365; 0.1099 0.8943 0.3849; 0.1550 0.8748 0.1432; 0.1768 0.6581 0.8320; 0.0729 0.6595 0.5838; 0.1786 0.6543 0.3390; 0.0747 0.6470 0.0848; 0.1061 0.3913 0.8733; 0.1450 0.3951 0.6236; 0.0988 0.3876 0.3710; 0.1376 0.3799 0.1230; 0.1782 0.1583 0.8238; 0.0711 0.1567 0.5768; 0.1805 0.1583 0.3228; 0.0671 0.1345 0.0738"}}, "notes_on_the_results": {"doubts": ["In r²SCAN+rVV10 and r²SCAN the polar cell lies 25 to 31% of the way from the pure phase to the tetragonal phase, so its piezoelectric constants can be far from an undistorted one's.", "In every method the tetragonal cell has distorted with the cell's own period, and only 21 to 57% of the Hf and Zr that could have eight bonds keep them. That can halve its permittivity.", "The methods disagree widely on the tetragonal phase's mean static permittivity: from 43.1 to 69.2."]}, "run_times": ["one phase's search with PET-MAD, and its r²SCAN+rVV10 relaxations in our DFT code, 3 runs (96 atoms): 205 to 530 s each on 4 vCPUs (AMD EPYC).", "one phase's search with PET-MAD, and its r²SCAN+rVV10 relaxations in our DFT code, 3 runs (96 atoms): 199 to 430 s each on 8 vCPUs (AMD EPYC, Intel Xeon).", "one phase's r²SCAN+rVV10 relaxations in our DFT code as a clamped film, with starts and steps from PET-MAD, 3 runs (96 atoms): 108 to 314 s each on 8 vCPUs (AMD EPYC, Intel Xeon).", "r²SCAN+rVV10 relaxations and responses to fields and strains, for 3 phases, in our DFT code (96 atoms): 7,095 s on 16 vCPUs (Intel Xeon).", "the phases relaxed again in r²SCAN, in our DFT code, with steps from PET-MAD (96 atoms): 235 s on 8 vCPUs (AMD EPYC).", "r²SCAN relaxations and responses to fields and strains, for 3 phases, in our DFT code (96 atoms): 3,807 s on 16 vCPUs (AMD EPYC).", "the phases relaxed again in PBEsol, in our DFT code, with steps from PET-MAD (96 atoms): 157 s on 8 vCPUs (Intel Xeon).", "PBEsol relaxations and responses to fields and strains, for 3 phases, in our DFT code (96 atoms): 1,696 s on 16 vCPUs (AMD EPYC).", "the phases relaxed again in LDA, in our DFT code, with steps from PET-MAD (96 atoms): 201 s on 8 vCPUs (AMD EPYC).", "LDA relaxations and responses to fields and strains, for 3 phases, in our DFT code (96 atoms): 907 s on 16 vCPUs (AMD EPYC).", "HSE06 single points in our DFT code, with a search for lower electronic states (96 atoms): 23 s on one H100."]}